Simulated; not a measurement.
{"formula": "TlFe3(SO4)2(OH)6", "space_group": "R-3m", "property": "electronic permittivity and Born charges", "method": {"name": "HSE06 perturbation theory, with the ions held, on the structure from r²SCAN+U (U = 2.5 eV on Fe), in its magnetic order and averaged over that order's domains", "program": "dft", "known_error": "In our tests of HSE06 on 15 magnetic insulators, beside four in which it gave no value or didn't finish, the electronic permittivity was typically 6% from the measured one, and no crystal's mean error was much over 10%, except in two compounds of Eu, whose values were 20 and 51% too high, but no tested crystal was molecular or hydrogen-bonded."}, "notes": ["The indices and the reflectance, at normal incidence, hold well below the gap and above the vibrations, and the polarisability is by Clausius and Mossotti's relation. A single permittivity is a mean over directions, and the single index and the reflectance follow from the mean electronic permittivity. The principal indices are listed lowest first, and the birefringence is their spread.", "Tensors have x along a and y in the plane of a and b, and a Born tensor is that of the atom at its site's listed position, with a row for each direction of the field. An element's sites are numbered in the structure's order.", "The structure's stability wasn't tested in HSE06.", "The values leave out spin–orbit coupling.", "The remaining notes are on the crystal's structure and ground state.", "In our tests on oxides, the gap in r²SCAN with a U missed measured ones by 0.5 eV on average, and was about as often too wide as too narrow.", "r²SCAN+U can choose the wrong magnetic order, or give one to a crystal that really has none."], "caution": "The crystal's structure or ground state is in some doubt; see the notes after the results.", "values": {"electronic_permittivity": 3.31, "refractive_index": 1.82, "principal_refractive_indices": [1.788, 1.836, 1.836], "birefringence": 0.048, "reflectance_below_the_gap": 0.085, "electronic_polarisability_Å3_per_formula_unit": 28.7, "electronic_permittivity_tensor": [[3.37, 0, 0], [0, 3.37, 0], [0, 0, 3.2]], "born_charges_e": [{"site": "Tl", "mean": 1.87, "tensor": [[1.61, 0, 0], [0, 1.61, 0], [0, 0, 2.39]]}, {"site": "Fe", "mean": 3.79, "tensor": [[3.5, 0, 0], [0, 4.6, 0.14], [0, -0.28, 3.27]]}, {"site": "H", "mean": 0.55, "tensor": [[0.61, -0.16, -0.15], [-0.16, 0.42, 0.09], [-0.29, 0.17, 0.6]]}, {"site": "S", "mean": 4.1, "tensor": [[4.17, 0, 0], [0, 4.17, 0], [0, 0, 3.97]]}, {"site": "O1", "mean": -1.67, "tensor": [[-1.19, 0, 0], [0, -1.19, 0], [0, 0, -2.62]]}, {"site": "O2", "mean": -1.76, "tensor": [[-2.22, 0.75, -0.73], [0.75, -1.35, 0.42], [-0.57, 0.33, -1.71]]}, {"site": "O3", "mean": -1.81, "tensor": [[-1.64, -0.66, -0.03], [-0.66, -2.4, 0.02], [0.09, -0.05, -1.38]]}]}, "structure": {"cell": {"a": 7.365, "c": 17.638}, "sites": [["Tl", "3a", 0, 0, 0], ["Fe", "9d", 0.5, 0, 0.5], ["H", "18h", 0.1382, 0.8618, 0.5557], ["S", "6c", 0, 0, 0.3053], ["O", "6c", 0, 0, 0.3882], ["O", "18h", 0.1097, 0.8903, 0.7235], ["O", "18h", 0.1281, 0.8719, 0.1373]], "relaxed_in": "r²SCAN+U (U = 2.5 eV on Fe)", "starting_structure": "a measured one from the Crystallography Open Database"}, "ground_state": {"method": "r²SCAN+U", "program": "dft", "energy_above_hull_meV_per_atom": 0, "magnetic_order": "ferrimagnetic", "kind_of_order_is_decided_in_this_method": false}, "notes_on_the_results": {"notes": ["The remaining notes are on the crystal's structure and ground state.", "The crystal's relaxation began in space group R32 with 26 atoms in the primitive cell, and ended within 0.03 Å of the higher symmetry of space group R-3m.", "The magnetic order is undecided, since the lowest states are too close to rank with confidence.", "The gap depends on the order: in r²SCAN+U and on the same k-points, another state, with opposed spins and no net moment, has a gap that is 0.17 eV wider.", "A non-collinear magnetic order, of which none was calculated, is likely to be lower.", "In its magnetic order, a distortion shifts atoms by up to 0.01 Å, which is averaged out in the structure that is given."]}, "run_times": {"this_property": ["HSE06 single point (26 atoms, 16 k-points, spin-polarised): 27 s on 16 vCPUs (AMD EPYC).", "HSE06 DFPT permittivity and Born charges with their ground state (26 atoms, 16 k-points, further k-points of its own for the field's response, spin-polarised): 3.6 min on 32 vCPUs (AMD EPYC).", "Together these used 2.0 vCPU-hours."]}}